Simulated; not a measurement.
{"formula": "Cs2Sc2NpTe6", "space_group": "C2/m", "property": "electric field gradients and quadrupole couplings", "method": {"name": "r²SCAN+rVV10", "program": "dft", "known_error": "In our tests on 74 crystals, none a known magnet or with a U, 83 quadrupole couplings lay typically 10% from the measured ones, but small ones can be far off, and in four salts with nearly degenerate d orbitals Fe's Mössbauer splittings were mostly 1.6 to 3 times too large."}, "notes": ["The gradients are for atoms at rest. Vzz is the tensor's principal value of largest size. A coupling is the size of eQVzz/h, for the isotope's tabulated quadrupole moment Q (Stone, IAEA, INDC(NDS)-0833, 2021). A site's number counts its element's sites in the structure's order.", "Spin–orbit coupling is left out, which can move the gradients at and beside Np and Te. In our tests it moved some heavy elements' by next to nothing, and Bi's in Bi₂Se₃ by over half.", "The gradients are those of the magnetic state, whose order, uneven filling of the orbitals or slight distortion can give a site a gradient or an asymmetry that the structure's symmetry forbids. Where it makes a site's atoms differ, the largest is given. An NQR line leaves out the hyperfine field of that order, which would split it.", "The remaining notes are on the crystal's structure and ground state.", "A partly filled 5f shell has several states in r²SCAN, and a calculation can end in one that is up to 0.1 eV per atom above the lowest, with another gap and another ranking of the magnetic orders.", "The ground state's moments on neptunium are the spins alone, without the orbital moments that spin–orbit coupling brings. The real moments on neptunium, and their order, may be quite different, or they may vanish.", "With moments on an open 5f shell, the gap in r²SCAN+rVV10 was typically one to two thirds of HSE06's in our tests, both without spin–orbit coupling, which may narrow them.", "With spin–orbit coupling a gap in r²SCAN+rVV10 is usually too narrow, so it needn't be nearer the real one than the gap without.", "r²SCAN+rVV10 can choose the wrong magnetic order, or give one to a crystal that really has none."], "caution": "Some of these results are doubtful; see the notes after them.", "structure": {"cell": {"a": 7.393, "b": 12.86, "c": 9.371, "beta": 104.96}, "sites": [["Cs", "4g", 0, 0.1638, 0], ["Sc", "4h", 0, 0.3324, 0.5], ["Np", "2c", 0, 0, 0.5], ["Te", "4i", 0.2857, 0, 0.3153], ["Te", "8j", 0.2334, 0.1703, 0.6849]], "relaxed_in": "r²SCAN+rVV10", "starting_structure": "a calculated one from the Alexandria database"}, "values": {"sites": {"Cs": {"Vzz_1e21_V_per_m2": -9.68, "asymmetry": 0.08, "isotope": "133Cs", "quadrupole_coupling_size_MHz": 0.803, "highest_NQR_line_MHz": 0.172}, "Sc": {"Vzz_1e21_V_per_m2": -0.34, "asymmetry": 0.03, "Vzz_axis": "along c", "isotope": "45Sc", "quadrupole_coupling_size_MHz": 1.82, "highest_NQR_line_MHz": 0.391}, "Np": {"Vzz_1e21_V_per_m2": null}, "Te1": {"Vzz_1e21_V_per_m2": 3.81, "asymmetry": 0.94}, "Te2": {"Vzz_1e21_V_per_m2": -4.59, "asymmetry": 0.8}}}, "ground_state": {"method": "r²SCAN+rVV10", "program": "dft", "energy_above_hull_meV_per_atom": 26, "magnetic_order": "antiferromagnetic"}, "notes_on_the_results": {"notes": ["In 10²¹ V/m², Vzz comes out as +3.31 (asymmetry 0.22) at Np. That isn't given as a value, since the f shell may be partly filled, and this calculation can't be relied on for which of its orbitals are filled.", "Where the asymmetry is near 1, Vzz's sign and axis say little.", "The remaining notes are on the crystal's structure and ground state.", "The ground state's band edges weren't searched for again with spin–orbit coupling, so its gap with that may be too wide."]}, "run_times": {"this_property": ["r²SCAN+rVV10 single point with electric field gradients (22 atoms, 60 k-points, spin-polarised): 20 min on 32 vCPUs (Intel Xeon)."]}}